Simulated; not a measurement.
{"formula": "Sr(SCN)2", "space_group": "C2/c", "property": "point defect", "of": {"defect": "P on S's site"}, "method": {"name": "r²SCAN supercell at one k-point, searched from several starting structures in PBEsol, corrected for its size, and set against HSE06's band edges", "program": "VASP 6.6.1, with our DFT code for the band edges and the permittivity, and pydefect 0.10.1 for the correction", "known_error": "Twenty-four acceptors' levels were 0.26 eV from measured ones on average, and mostly too deep; formation energies were 0.5 eV off for Schottky and Frenkel pairs, nearly all in halides, and a like calculation of neutral oxygen vacancies was 0.8 eV off."}, "notes": ["Charges from +3 to −1 were calculated, in a supercell of 56 atoms whose images lie 10.5 Å apart. There, at one mean-value k-point, away from Γ, VASP relaxed 16 defect structures with PBEsol, and then, with r²SCAN, the best at each charge that the defect held. A relaxation stops, often at its first step in the second functional, once it is predicted to gain under 4 meV more in the first or 8 meV in the second, and that gain is counted. One that runs out of steps may have up to 50 meV left. The size correction (after Kumagai and Oba) uses a static permittivity of 5.4 to 6.9 by axis.", "Only the nearest neighbours are listed, so longer bonds may be left out.", "The remaining notes are on the crystal's structure and ground state.", "The gap in r²SCAN is typically 20 to 30% too narrow, by our tests."], "caution": "Some of these results are doubtful; see the notes after them.", "structure": {"cell": {"a": 10.012, "b": 6.613, "c": 8.127, "beta": 90.42}, "sites": [["Sr", "4e", 0, 0.095, 0.25], ["C", "8f", 0.1182, 0.3594, 0.8957], ["N", "8f", 0.0592, 0.2187, 0.9467], ["S", "8f", 0.2012, 0.4502, 0.3228]], "relaxed_in": "r²SCAN", "starting_structure": "a measured one from the Crystallography Open Database"}, "values": {"stable_charges": null, "transition_levels": null, "formation_energy_with_fermi_level_at_valence_band_top_eV": null, "formation_energy_with_fermi_level_in_mid_gap_eV": null}, "ground_state": {"method": "r²SCAN", "program": "our DFT code", "energy_above_hull_meV_per_atom": 144, "magnetic_order": "none"}, "notes_on_the_results": {"notes": ["The band edges are HSE06's, by our DFT code, 5.0 eV apart. Aligned by the mean electrostatic potential, HSE06's valence-band top lies 0.41 eV below r²SCAN's, and its conduction-band bottom 0.35 eV above r²SCAN's, whose gap is 4.25 eV with the supercell's settings. Unless it is said below, a deep level stays put while those edges move, so its depth changes by that edge's shift.", "The defect's levels aren't settled, since at a charge of +3 the whole cell rearranged. Started from the same rearrangement, the perfect supercell gains nothing that matters in PBEsol, so the rearrangement is the defect's own, and reaches too far for this cell.", "The study goes on without counting those runs of the defect, so none of the numbers below is settled. That leaves no calculated state at a charge of +3, though one there may be stable. It may lie far lower, so any formation energy below may be far too high, and any charge beyond those that were calculated is a guess. As the Fermi level rises through the gap, the defect's charge goes from +2 to +1, then 0, then −1. (+2/+1) lies 0.18 eV above the valence-band top and 4.83 eV below the conduction-band bottom. (+1/0) lies 1.13 eV above the valence-band top and 3.88 eV below the conduction-band bottom. (0/−1) lies 2.44 eV above the valence-band top and 2.57 eV below the conduction-band bottom. A missing state could only deepen the acceptor level.", "At a charge of −1, it has 1 C at 1.66 Å, where S had 1 C at 1.62 Å. At a charge of 0, with one unpaired electron and 84% of the atoms' spin on one P and one N, it has 1 C at 1.69 Å, where S had 1 C at 1.62 Å. At a charge of +1, it has 1 C at 1.73 Å, where S had 1 C at 1.62 Å, and lies 1.2 Å off the site, and one S atom has moved 0.8 Å towards the defect's site. At a charge of +2, with one unpaired electron and 46% of the atoms' spin on one P, it has 1 C at 1.77 Å, where S had 1 C at 1.62 Å, and lies 1.6 Å off the site.", "Formation energy, not settled: 3.92 eV with the Fermi level in mid-gap (2.67 eV at the valence-band top and 1.42 eV at the conduction-band bottom), with chemical potentials, counted from the elements at 0 K, of −1.89 eV for P and 0.00 eV for S, in equilibrium with elemental S, solid SrS from the Materials Project and solid Sr₃P₂S₈ (structure by analogy). By these energies the crystal can't form from N₂ at 1000 K and 1 bar (−1.03 eV for N), so, of the growths that its competing phases allow, the one that needs the least of that gas is taken, whether or not it is the best. These energies put the crystal 140 meV per atom above its competing phases of other formulas, so it is taken as level with them, which narrows the chemical potentials' range or fixes them.", "At a charge of 0 the defect can capture an electron from the conduction-band bottom, which frees 2.57 eV. Its luminescence isn't settled, since its levels aren't, so these numbers are only for information. The atoms then move, by 2.9 amu^½ Å in mass-weighted distance, and give 0.62 eV to phonons, so the emission peaks at 1.94 eV. Of that relaxation, 0.32 eV is the correction for the cell's size, mostly for the ions' polarisation beyond it. The motion and its forces are only those within the cell. By the forces that set off that motion, the phonons' mean energy is 94 meV, and so the Huang–Rhys factor is 6.6. That makes the band 0.57 eV wide at half its height in the cold, and 0.58 eV at 300 K. The two states' parabolas cross 1.5 eV up, which is the classical barrier to capture without light. Any error in HSE06's gap passes into these energies.", "At a charge of +3 at least one starting structure didn't settle, or rearranged the whole cell, and is left out. That near the valence-band top, and at so high a charge, (+2/+1) may not lie in the gap at all, given the error of the correction for the cell's size.", "These further numbers aren't settled. A state at a charge of +3 isn't counted, since the whole cell rearranged. If it is counted, then by r²SCAN's own states, at +3, +2, +1, 0 and −1, (+3/+1) lies 0.25 eV above the valence-band top."]}, "run_times": {"this_property": ["Our DFT code, r²SCAN single point (14 atoms, 45 k-points): 9 s on 4 vCPUs (AMD EPYC).", "Our DFT code, HSE06 single point with band energies (14 atoms, 24 k-points, bands at 8 k-points): 95 s on 16 vCPUs (AMD EPYC).", "Our DFT code, r²SCAN single point with band energies (14 atoms, 75 k-points, bands at 4 k-points): 10 s on 4 vCPUs (AMD EPYC).", "Our DFT code, r²SCAN DFPT Γ-point phonons, permittivity and Born charges with their ground state (14 atoms, 45 k-points, further k-points of its own for the field's response): 19 s on 16 vCPUs (AMD EPYC).", "pydefect, finite-size charge corrections, 21 runs: 2 to 3 s each on 4 vCPUs, summing to 48 s.", "Its runs, timed or not, include those on the perfect crystal, and any on an element, but not those behind its hull of competing phases."]}}